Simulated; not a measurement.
{"fragment": "SiHCl3", "formula": "SiHCl3", "covered_by": "F*, 18 in the cell, or 13.2 a nm²", "face": "C54-TiSi₂(111)", "about": "Part of a network of reactions for the thermal atomic layer deposition of TiSi2 on itself. The slab was cut from the crystal at rev-vdW-DF2's lattice (a = 4.805, b = 8.267, c = 8.541 Å), and is 6.9 Å thick, with its lowest 42% of atoms held and Si outermost. In rev-vdW-DF2 it had the lowest surface energy of 26 endings of 9 low-index faces that aren't polar, each in its smallest cell, at chemical potentials midway between those of the film's equilibria with its two neighbouring solids. In rev-vdW-DF2's tests of this slab with Cl, CO and an adatom, a finer k-mesh than the energies' moved an energy of adsorption by up to 0.01 eV (1.1%), a wider cell (where the site was the same) by 0.006 eV (0.5%), and more held layers by 0.04 eV (3.5%), where the percentages are of those energies' mean size. The film is taken to be this form of the crystal, though it may grow in another, or be amorphous.", "method": "Plane-wave PAW DFT in our DFT code. rev-vdW-DF2 made the structures and vibrations, from starts that learned potentials proposed, and r²SCAN+rVV10, optB88-vdW and RPBE are single points on those structures. optB88-vdW is close kin to rev-vdW-DF2, so their agreement shows little. RPBE has no dispersion, so it binds large fragments too weakly, to the slab and to each other. A star marks what is adsorbed. Energies are electronic, with no zero-point energy unless they say so. PET-MAD ran with D3 dispersion. The slab is Ti24Si48, with its lowest 30 atoms held, in a cell of 1.36 nm² by 27.5 Å, with a dipole correction. Its k-mesh is 2×2 shifted for structures and 3×3 for energies, which are extrapolated from a Gaussian smearing of 0.2 eV. Each energy had a search for lower electronic states. rev-vdW-DF2's also tested for a magnet, and the other methods have spin only where it found one. In a bond or a structure the slab's atoms are marked (s) and the layer's (l), and z is from the slab's highest atom under the layer alone. Atoms count as bonded within 1.22 times the sum of their covalent radii plus 0.1 Å, and hollows of different stacking aren't told apart. Wavenumbers are with the slab held still, so by the reduced mass the stretch of a bond to one of its atoms is too low, by up to about half where that atom is much the lighter. The layer is held still too, so the stretch of a heavy atom's bond to one of its light atoms can be several times too low. The layer's copies are spectators, and whatever the equation names is added to them. Every structure has that same count, which stay whole on the slab but are arranged anew, and its energy is taken against the layer alone, as its own search arranged it, which needn't be the lowest way. What is added can squeeze the spectators into the rest of a small cell, which can cost more than on a wide face at this coverage. Only a metal atom that is added, bare or in a complex, may bond to spectators, and not if one of its ligands is their like. Any other bond to one counts as another species, and so as another step. Whether such a layer would form, or last at a process's temperature, isn't tested here.", "the_layer_alone_in_rev-vdW-DF2": {"copies_by_their_bonds": {"F to 1 Si and 1 Ti": 10, "F to 1 Si": 8}, "it_rebuilds_the_face": "It moves atoms of the slab by up to about 1.6 Å."}, "known_errors": ["Against 9 binding energies of H, O and small molecules on Ru, Rh and Ir, derived from measurements, the mean absolute error was 0.33 eV (29% of the mean size) in rev-vdW-DF2, 0.49 (43%) in r²SCAN+rVV10, 0.33 (29%) in optB88-vdW and 0.29 (25%) in RPBE. In rev-vdW-DF2, all of them were too strong. RPBE's error is mostly that of NH₃ and two alkanes, which it binds too weakly or not at all. In rev-vdW-DF2, 7 differences between them of over 0.2 eV (0.61 on average) were 25% off, and 100% had the right sign. So rev-vdW-DF2 missed our pass mark (0.2 eV and 25%, with differences under 50% off and 85% right in sign). Trends between faces are barely tested. No measured case had a halogen, a precursor or a large ligand, or was on Mo or a compound.", "That check is of clean faces. Among spectators only two values were checked, water's binding among O on Ru and CO's barrier to burning among O on Rh (with 0.44 of a layer, against the measured 0.5), and the mean absolute error was 0.18 eV (20% of the mean size) in rev-vdW-DF2, 0.33 (37%) in r²SCAN+rVV10, 0.18 (21%) in optB88-vdW and 0.27 (30%) in RPBE. These are too few for a pass.", "A lower arrangement may exist. A fragment that is no step's reactant has seldom had such a start.", "Of 161 random states and tops on covered faces, a search twice as long from another seed found one lower by over 0.1 eV for 29 (18%), by 1.12 eV at most, and only a higher one for 25. It found one for 1 of the 2 that had none.", "In 14 random cases with no spin in the narrower cells, VASP's r²SCAN+rVV10 gave the saddles' heights over their two ends within 0.008 eV of this program's on average (1.0% of their mean size), and 0.04 eV at worst."], "search": "The learned potential PET-MAD relaxed 112 starts, and then 160 changes to the lowest. The starts brought the free molecule down onto the layer or into a hole in it, or took its poses from the clean face, so a lower form may lie behind a barrier. One more had DFT's state on the clean face, held while the spectators settled. Some were set aside, as one of the slab's atoms left its site (10 starts). Another learned potential relaxed the lowest again. DFT relaxed 4 of the proposed structures.", "reaction": "SiHCl3(g) → SiHCl3*", "its_energy_eV": {"covered": {"rev-vdW-DF2": -0.38, "r²SCAN+rVV10": -0.41, "optB88-vdW": -0.55, "RPBE": 0.24, "range": "0.79 eV, 200% of their mean size (0.17 eV without RPBE)", "signs": "differ, but only by RPBE's"}, "clean": {"rev-vdW-DF2": -0.37, "r²SCAN+rVV10": -0.38, "optB88-vdW": -0.48, "RPBE": 0.21}}, "rise_from_the_clean_face_eV": {"rev-vdW-DF2": -0.01, "r²SCAN+rVV10": -0.03, "optB88-vdW": -0.08, "RPBE": 0.02, "range": "0.10 eV, of values near zero (0.07 eV without RPBE)", "signs": "too near zero to tell"}, "in_rev-vdW-DF2": {"bonded": "it lies clear of the slab", "bonded_on_the_clean_face": "no bond to the slab", "bonds_to_the_slab_Å": "none, and the nearest contact is 3.03 Å", "own_bonds_Å": {"Cl1–Si2": 2.04, "Si2–H3": 1.48, "Si2–Cl4": 2.04, "Si2–Cl5": 2.05}, "bader_charge_e": 0.03, "bader_charges_e": {"Cl1": -0.72, "Si2": 2.81, "H3": -0.63, "Cl4": -0.72, "Cl5": -0.72}, "work_function_eV": {"the_layer_alone": 5.93, "with_it": 5.98}, "wavenumbers_cm-1": "8 25 31 39 43 49 164 167 241 467 570 578 774 796 2188", "to_the_nearest_spectators_Å": ["Cl4–F(l) 3.33", "Cl5–F(l) 3.35", "Si2–F(l) 3.46"], "structure_Å": "Cl1 0.00 0.00 3.02; Si2 1.02 -1.51 2.10; H3 1.15 -1.17 0.66; Cl4 2.87 -1.73 2.93; Cl5 -0.03 -3.26 2.26; F(l) 3.67 -1.73 -0.30; F(l) -2.00 -2.02 -0.14; F(l) 2.11 -3.69 -0.36"}, "doubts": ["Some of these results are doubtful; see the notes after them."], "notes_on_the_results": {"doubts": ["SiHCl3*, with the layer, moves an atom of the slab by about 1.74 Å, so it doesn't simply lie on the face as that was cut.", "SiHCl3* on the clean face has a pose 0.34 eV lower in rev-vdW-DF2 that counts as broken, though its Si–H distance is only 2.05 Å, so its energy depends on where a bond is taken to end.", "In rev-vdW-DF2 3 of 5 starts of SiHCl3* on the clean face didn't stay as they were. The lowest of those became SiCl3* + H*, 0.34 eV below the given state, which may be short-lived.", "The layer itself may not last. In rev-vdW-DF2 a structure of it in which one of the slab's atoms left its site lay 0.96 eV lower, and was set aside."]}, "run_times": ["a search for a fragment's layers with the learned potential PET-MAD (102 atoms): 4,499 s on 16 vCPUs (AMD EPYC).", "anneals by molecular dynamics, and relaxations with a learned potential, and not DFT (90 atoms): 86 s on one shared H100.", "relaxations with a learned potential, and not DFT, 2 runs (90 to 95 atoms): 1 to 2 s each on one shared H100.", "rev-vdW-DF2 relaxation of a slab in our DFT code, 9 runs (90 to 95 atoms): 59 to 450 s each on 16 vCPUs (AMD EPYC, Intel Xeon).", "rev-vdW-DF2 single point on a slab in our DFT code, with a search for lower electronic states, 6 runs (90 to 95 atoms): 26 to 601 s each on 16 vCPUs (AMD EPYC, Intel Xeon).", "a search for a fragment's poses with the learned potential PET-MAD (77 atoms): 491 s on 16 vCPUs (AMD EPYC).", "a search for a fragment's poses among spectators with the learned potential PET-MAD (95 atoms): 1,226 s on 16 vCPUs (AMD EPYC).", "a search for spectators' places around a held fragment with the learned potential PET-MAD (95 atoms): 275 s on 16 vCPUs (Intel Xeon).", "r²SCAN+rVV10 single point on a slab in our DFT code, with a search for lower electronic states, 3 runs (90 to 95 atoms): 125 to 167 s each on 16 vCPUs (AMD EPYC).", "optB88-vdW single point on a slab in our DFT code, with a search for lower electronic states, 3 runs (90 to 95 atoms): 39 to 54 s each on 16 vCPUs (AMD EPYC).", "RPBE single point on a slab in our DFT code, with a search for lower electronic states, 3 runs (90 to 95 atoms): 36 to 41 s each on 16 vCPUs (AMD EPYC).", "rev-vdW-DF2 force constants of an adsorbate by finite differences in our DFT code (95 atoms): 1,480 s on 16 vCPUs (Intel Xeon)."]}